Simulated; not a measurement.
{"formula": "CuV2S4", "space_group": "Fd-3m", "property": "relaxed structure and ground state", "method": {"name": "revPBE+D3", "program": "dft", "in_general": "The crystal is relaxed with density functional theory in a plane-wave PAW code, using revPBE+D3, with spin. That is revPBE, a GGA functional, with the D3(BJ) correction for dispersion forces. DFT starts from a learned potential's guess (PET-MAD or PET-OMat) where that lies near the starting structure, and from the starting structure too where the guess goes far. A few collinear magnetic orders are tried wherever a moment survives, and the relaxation keeps the starting symmetry unless such an order lowers it. All this is at 0 K, for perfectly ordered crystals, without zero-point energy, spin–orbit coupling or a Hubbard U.", "caveats": ["The ground state's runs didn't search the filling of the open d or f shell, so a state of lower energy, perhaps with a gap, may have been missed."]}, "caution": "Some of these results are doubtful; see the notes after them.", "structure": {"origin_choice": 2, "cell": {"a": 9.637}, "sites": [["Cu", "8a", 0.125, 0.125, 0.125], ["V", "16d", 0.5, 0.5, 0.5], ["S", "32e", 0.255, 0.255, 0.255]], "relaxed_in": "revPBE+D3", "starting_structure": "a calculated one from the Materials Project", "before_relaxation": {"space_group": "Fd-3m", "origin_choice": 2, "cell": {"a": 9.872}, "sites": [["Cu", "8a", 0.125, 0.125, 0.125], ["V", "16d", 0.5, 0.5, 0.5], ["S", "32e", 0.2561, 0.2561, 0.2561]]}}, "values": {"volume_Å3_per_atom": 15.98, "density_g_per_cm3": 4.36, "formation_energy_eV_per_atom": -0.799, "band_gap_eV": 0.0, "magnetic_order": "antiferromagnetic", "net_spin_moment_μB_per_formula_unit": 0.0, "largest_atomic_spin_moment_μB": 1.04}, "notes_on_the_results": {"notes": ["Relaxed CuV₂S₄: space group Fd-3m, 14 atoms in the primitive cell, 15.98 Å³ per atom, 4.36 g/cm³", "Neighbours: Cu has 4 S at 2.17 Å [CuS₄ tetrahedron]. V has 6 S at 2.36 Å [VS₆ octahedron]. S has 1 Cu at 2.17 Å and 3 V at 2.36 Å. The shortest V–V distance is 3.41 Å and Cu–V 4.00 Å.", "Formation energy: −0.799 eV per atom, from fcc Cu (space group Fm-3m), bcc V (space group Im-3m) and orthorhombic S₈ (space group Fddd).", "Magnetism: undecided, since the states that were compared may fill their orbitals differently. The results here are for the one that ends lowest, which is antiferromagnetic, with no net moment. Spins are opposed in 2/3 of the V–V pairs at 3.41 Å. The spins form alternating (100) layers, 2.4 Å apart. The moments within atomic spheres, whose radii are about 0.4 of each atom's shortest bond and so grow with it, are V ±1.04 μB.", "This is the lowest state found from 20 collinear starts. On one structure close to the final one, rougher runs with fewer k-points give the states these energies in meV per V, by the share of V–V pairs that are opposed: this order (2/3 at 3.41 Å, all at 5.89 Å and none at 5.92 Å), −44; 2/3 at 3.41 Å, half at 5.89 Å and all at 5.92 Å, −41; 2/3 at 3.41 Å, half at 5.89 Å and none at 5.92 Å, −39; 1/3 at 3.41 Å, half at 5.89 Å and all at 5.92 Å, −21; parallel, 0. With each relaxed and with the full k-points, this state lies 40 meV per V below parallel spins. The list leaves out further states, from −18.8 up.", "The starting symmetry leaves electrons in a partly filled degenerate level, so strains that split it were tried too, and led to this state. Parallel spins weren't found with it split alike, so the difference between the two isn't a coupling of spins alone, and isn't counted as one.", "That distortion strains the crystal by up to 0.5%, which is averaged out in the structure above.", "Band gap (revPBE+D3): none, so it is a metal. The density of states at the Fermi level, averaged over about 0.1 eV, is 0.62 per eV per atom."]}, "run_times": {"this_calculation": ["revPBE+D3 single point, 20 runs (14 atoms): from 9 s (5×5×5 k-mesh, light settings) to 34 s (144 k-points, spin-polarised, light settings) on 4 vCPUs (Intel Xeon), summing to 5.7 min.", "revPBE+D3 single point, 7 runs (spin-polarised): from 10 s to 34 s (both of those: 14 atoms, 400 k-points) on 16 vCPUs, summing to 2.6 min.", "revPBE+D3 relaxation, 5 runs (14 atoms, spin-polarised): from 8 s (6×6×6 k-mesh, 5 steps) to 97 s (384 k-points, 3 steps) on 16 vCPUs, summing to 3.5 min.", "revPBE+D3 single point with band energies (14 atoms, 384 k-points, bands at 282 k-points, spin-polarised): 28 s on 16 vCPUs (AMD EPYC).", "s-dftd3, D3 dispersion energies at several volumes (14 atoms): 1 s on 4 vCPUs (AMD EPYC).", "Together these used 2.1 vCPU-hours."]}}